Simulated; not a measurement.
{"formula": "NaEu2Se3", "space_group": "Immm", "property": "orbital make-up of the electronic states", "method": {"name": "r²SCAN+rVV10, with Löwdin's projections of the states", "program": "our DFT code", "known_error": "In our tests on 61 crystals, our DFT code and VASP agreed within 0.05 eV on a centre and 1 point on a share nine times in ten, but another choice of orbitals often changes a share by 10 to 60% of itself, and typically moves a centre by 0.1 eV, or by 0.3 for an early metal's d and 0.7 for a metal's p."}, "notes": ["Our DFT code projects the states on free atoms' orbitals, made orthogonal by Löwdin's method, and our own script averages over energy, so counts and shares are approximate.", "A shell's centre is the mean energy of the middle 80% of its filled states, over all its element's atoms, and its marks are the means around their 10% and 90% points. Its count includes its share of the bonds, so a formally empty shell has one too.", "Energies are from the Fermi level, and states are counted down to −12 eV, or −17 for Eu 5d and Se 4p. A shell may have gaps between its marks, so its centre is a mean and needn't be a level. Weight in a distant band can pull a mark far out, and the centre too.", "Densities of states are of both spins, and are converged to about 5%, except beside narrow peaks and in dips. Those at the Fermi level are averaged over about 0.1 eV, so beside a steep edge they take in its tail.", "The rest of the states lies in shells that aren't named, such as most elements' outer s, or in no orbital, as between the atoms. Most metals' empty p shells aren't projected on, so their neighbours' counts and shares take in part of that weight.", "The d shell of Eu is wide enough to take in part of the neighbours' states, so its weight in the filled states and at the Fermi level can be too high.", "These states are calculated without spin–orbit coupling, which would split Eu 4f and Se 4p.", "The remaining notes are on the crystal's structure and ground state.", "r²SCAN can make the volume of a compound of divalent Eu 5% too small."], "caution": "The crystal's structure or ground state is in some doubt; see the notes after the results.", "structure": {"cell": {"a": 4.264, "b": 5.967, "c": 12.725}, "sites": [["Na", "2a", 0, 0, 0], ["Eu", "4i", 0, 0, 0.3355], ["Se", "2d", 0.5, 0, 0.5], ["Se", "4j", 0.5, 0, 0.174]], "relaxed_in": "r²SCAN+rVV10", "starting_structure": "a calculated one, made by putting other elements into a structure from the Materials Project or the Crystallography Open Database and relaxing it with the learned potential PET-OMat"}, "values": {"filled_shells": {"Eu 5d": {"electrons_per_atom": 1.6, "centre_eV": null, "lower_mark_eV": null, "upper_mark_eV": -1.4}, "Eu 4f": {"electrons_per_atom": 6.6, "centre_eV": -0.54, "lower_mark_eV": -1.0, "upper_mark_eV": -0.2}, "Se 4p": {"electrons_per_atom": 4.7, "centre_eV": -2.02, "lower_mark_eV": -3.1, "upper_mark_eV": -1.1}}, "states_at_the_fermi_level_per_eV_per_atom": 1.16, "mean_states_per_eV_per_atom_in_ranges_from_the_fermi_level": {"−1.5 to 0 eV": 1.86, "−0.3 to 0 eV": 1.09, "0 to 0.3 eV": 0.54, "0 to 1.5 eV": 0.12}, "shares_at_the_fermi_level_percent": {"Eu 4f": 89, "Se 4p": 9, "Eu 5d": 2, "the rest": 1}, "states_at_the_fermi_level_per_eV_per_atom_of_its_element": {"Eu 5d": 0.06, "Eu 4f": 3.11, "Se 4p": 0.2}}, "ground_state": {"method": "r²SCAN+rVV10", "program": "our DFT code", "energy_above_hull_meV_per_atom": 0, "magnetic_order": "ferromagnetic"}, "notes_on_the_results": {"notes": ["Part of Eu 5d lies far down, among the s bands, which pull its lower mark down to −12.0 eV, and can pull its centre too, which comes out at −3.56 eV, so neither is given as a value.", "Within 1.5 eV of the Fermi level the density of states, per eV and atom and averaged over about 0.1 eV, is highest (4.40) at −0.45 eV. It stays above half of that from −0.83 to −0.28 eV. Unaveraged, it is under 0.002, as in a gap or a very light band, from about +0.53 to +1.48 eV.", "The remaining notes are on the crystal's structure and ground state.", "r²SCAN puts europium's filled 4f states too high, which often closes a gap, and then makes its magnetic order unreliable. In that functional the crystal's electrons nearly fill whole bands, so the real one may well be a semiconductor.", "r²SCAN+rVV10 can choose the wrong magnetic order in a metal."]}, "run_times": {"this_property": ["Our DFT code, r²SCAN+rVV10 single point with density of states (6 atoms, 9×9×9 k-mesh, 16×16×16 k-mesh for the density of states, spin-polarised): 53 s on 16 vCPUs (AMD EPYC)."]}}